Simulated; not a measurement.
{"formula": "LaRh2GaP", "space_group": "P4/nmm", "property": "relaxed structure and formation energy", "method": {"name": "r²SCAN", "program": "dft", "known_error": "On compounds other than oxides and halides in our tests, it missed measured formation enthalpies by 0.06 eV per atom and volumes by 1.6% on average. Its competing phases and elements may have used any of our builds. Put on one zero, their energies agreed within 0.13 meV per atom in nine of ten, but about one magnetic run in fifty ended in another state."}, "notes": ["A learned potential took the relaxation's first steps, and DFT finished it. No distortion of lower symmetry was looked for, except any that an order of spins or orbitals brings, so the crystal may be unstable against one.", "The hull is built from a list of measured and predicted phases of these elements, in the same method. Most of those were relaxed by a learned potential and then loosely by DFT, which in a few left the potential's cell as it was.", "In our tests the cohesive energies of 22 transition metals missed by 0.4 eV per atom on average, and a compound carries its elements' errors in proportion.", "The states at the Fermi level are averaged over about 0.1 eV.", "A label such as Rh1 counts that element's sites, in the structure's order.", "Our list of phases has no other structure of this formula, so none was compared."], "structure": {"origin_choice": 2, "cell": {"a": 4.119, "c": 10.382}, "sites": [["La", "2c", 0.25, 0.25, 0.2481], ["Rh", "2a", 0.75, 0.25, 0], ["Rh", "2c", 0.25, 0.25, 0.6485], ["Ga", "2b", 0.75, 0.25, 0.5], ["P", "2c", 0.25, 0.25, 0.8731]], "relaxed_in": "r²SCAN", "before_relaxation": {"source": "a calculated one from the Open Quantum Materials Database", "space_group": "P4/nmm", "origin_choice": 2, "cell": {"a": 4.126, "c": 10.495}, "sites": [["La", "2c", 0.25, 0.25, 0.2472], ["Rh", "2a", 0.75, 0.25, 0], ["Rh", "2c", 0.25, 0.25, 0.6498], ["Ga", "2b", 0.75, 0.25, 0.5], ["P", "2c", 0.25, 0.25, 0.8735]]}}, "values": {"formation_energy_eV_per_atom": -1.079, "energy_above_hull_meV_per_atom": 51, "cohesive_energy_eV_per_atom": 5.29, "band_gap_eV": 0.0, "states_at_fermi_level_per_eV_per_atom": 0.68, "unenhanced_sommerfeld_coefficient_mJ_per_K2_per_mol_of_atoms": 1.61, "density_g_per_cm3": 8.4, "volume_Å3_per_atom": 17.61, "magnetic_order": "none", "dimensions_of_bonding": 3, "is_polar": false, "nearest_neighbours_Å": {"Rh–P": 2.33, "Rh–Ga": 2.57, "La–Rh": 3.1}, "neighbours": {"La": "8 Rh (4 at 3.10 and 4 at 3.30 Å), 4 P at 3.17 Å and 4 Ga at 3.33 Å [1 more P at 3.89 Å]", "Rh1": "4 P at 2.44 Å, 4 Rh at 2.91 Å and 4 La at 3.30 Å [RhP₄ tetrahedron, angles 107 to 115°]", "Rh2": "1 P at 2.33 Å, 4 Ga at 2.57 Å and 4 La at 3.10 Å", "Ga": "4 Rh at 2.57 Å, 4 Ga at 2.91 Å and 4 La at 3.33 Å [distorted cuboctahedron]", "P": "5 Rh (1 at 2.33 and 4 at 2.44 Å) and 4 La at 3.17 Å"}, "lowest_mixture_of_other_formulas": [{"formula": "LaRhP", "space_group": "I4_1md", "share_of_atoms": 0.6, "formation_energy_eV_per_atom": -1.399, "structure_is_from": "the Materials Project"}, {"formula": "RhGa", "space_group": "Pm-3m", "share_of_atoms": 0.4, "formation_energy_eV_per_atom": -0.727, "structure_is_from": "the Materials Project"}], "energy_above_that_mixture_meV_per_atom": 51}, "notes_on_the_results": {"notes": ["Through its 4 P, La shares edges with 4 La and 4 Rh, and corners with 4 La (La–P–La 133°) and 12 Rh. Through its 4 P, Rh1 shares edges with 4 La and 4 Rh, and corners with 8 La and 8 Rh (Rh–P–Rh 115 to 123°). Through its 1 P, Rh2 shares corners with 4 La and 4 Rh (Rh–P–Rh 123°). That count leaves out Ga.", "The formation energy is relative to double hcp La, fcc Rh, α-Ga and black P (measured enthalpies usually start from red P or else from white P, which lies higher).", "No lower state came from starting with parallel or opposed spins."]}, "run_times": {"relaxation_and_ground_state": ["The learned potential PET-MAD, first guess at the structure, which DFT may not use (10 atoms): 10 s on 4 vCPUs (AMD EPYC).", "r²SCAN single point, 10 runs: from 10 s (10 atoms, 196 k-points, light settings) to 41 s (20 atoms, 98 k-points, spin-polarised, light settings) on 4 vCPUs (AMD EPYC), summing to 3.0 min.", "r²SCAN single point, 2 runs (20 atoms, spin-polarised, light settings): 14 s (108 k-points) and 15 s (100 k-points) on 16 vCPUs (AMD EPYC).", "r²SCAN relaxation, 2 runs (10 atoms): 10 s (256 k-points, 6 steps) and 12 s (486 k-points, 5 steps) on 16 vCPUs (AMD EPYC).", "r²SCAN single point with band energies (10 atoms, 256 k-points, bands at 126 k-points): 9 s on 16 vCPUs (AMD EPYC).", "Together these used 29 vCPU-minutes."]}}